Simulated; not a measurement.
{"formula": "La2RuPt3Al4", "space_group": "P-4m2", "property": "relaxed structure and formation energy", "method": {"name": "r²SCAN", "program": "dft", "known_error": "On alloys and other crystals with few anions or none in our tests, it missed measured formation enthalpies by 0.05 eV per atom and volumes by 1.5% on average. Its competing phases and elements may have used any of our builds. Put on one zero, their energies agreed within 0.13 meV per atom in nine of ten, but about one magnetic run in fifty ended in another state."}, "notes": ["A learned potential took the relaxation's first steps, and DFT finished it. No distortion of lower symmetry was looked for, except any that an order of spins or orbitals brings, so the crystal may be unstable against one.", "The values with spin–orbit coupling rest on a further run, with no atom moved. All the others leave it out.", "The hull is built from a list of measured and predicted phases of these elements, in the same method. Most of those were relaxed by a learned potential and then loosely by DFT, which in a few left the potential's cell as it was.", "In our tests the cohesive energies of 22 transition metals missed by 0.4 eV per atom on average, and a compound carries its elements' errors in proportion.", "The states at the Fermi level are averaged over about 0.1 eV.", "A label such as Pt1 counts that element's sites, in the structure's order.", "The formation energy is relative to double hcp La, hcp Ru, fcc Pt and fcc Al.", "Our list of phases has no other structure of this formula, so none was compared."], "structure": {"cell": {"a": 4.354, "c": 10.167}, "sites": [["La", "2g", 0, 0.5, 0.2397], ["Ru", "1a", 0, 0, 0], ["Pt", "1b", 0.5, 0.5, 0], ["Pt", "2g", 0, 0.5, 0.6311], ["Al", "1c", 0.5, 0.5, 0.5], ["Al", "1d", 0, 0, 0.5], ["Al", "2g", 0, 0.5, 0.8806]], "relaxed_in": "r²SCAN", "before_relaxation": {"source": "a calculated one from the Alexandria database", "space_group": "P-4m2", "cell": {"a": 4.371, "c": 10.194}, "sites": [["La", "2g", 0, 0.5, 0.2401], ["Ru", "1a", 0, 0, 0], ["Pt", "1b", 0.5, 0.5, 0], ["Pt", "2g", 0, 0.5, 0.6309], ["Al", "1c", 0.5, 0.5, 0.5], ["Al", "1d", 0, 0, 0.5], ["Al", "2g", 0, 0.5, 0.8794]]}}, "values": {"formation_energy_eV_per_atom": -1.083, "energy_above_hull_meV_per_atom": 28, "cohesive_energy_eV_per_atom": 5.64, "band_gap_eV": 0.0, "states_at_fermi_level_per_eV_per_atom": 0.58, "unenhanced_sommerfeld_coefficient_mJ_per_K2_per_mol_of_atoms": 1.36, "density_g_per_cm3": 9.24, "volume_Å3_per_atom": 19.28, "magnetic_order": "none", "formation_energy_with_spin_orbit_eV_per_atom": -1.076, "band_gap_with_spin_orbit_eV": 0.0, "states_at_fermi_level_with_spin_orbit_per_eV_per_atom": 0.54, "dimensions_of_bonding": 3, "is_polar": false, "nearest_neighbours_Å": {"Pt–Al": 2.49, "Ru–Al": 2.49, "La–Ru": 3.27}, "neighbours": {"La": "2 Ru at 3.27 Å, 6 Pt (2 at 3.27 and 4 at 3.35 Å) and 8 Al (4 at 3.31 and 4 at 3.43 Å)", "Ru": "4 Al at 2.49 Å, 4 Pt at 3.08 Å and 4 La at 3.27 Å", "Pt1": "4 Al at 2.49 Å, 4 Ru at 3.08 Å and 4 La at 3.27 Å [distorted cuboctahedron]", "Pt2": "5 Al (1 at 2.54 and 4 at 2.55 Å) and 4 La at 3.35 Å", "Al1 and Al2": "4 Pt at 2.55 Å, 4 Al at 3.08 Å and 4 La at 3.43 Å", "Al3": "2 Ru at 2.49 Å, 3 Pt (2 at 2.49 and 1 at 2.54 Å) and 4 La at 3.31 Å"}, "lowest_mixture_of_other_formulas": [{"formula": "La3Pt4Al4", "space_group": "Immm", "share_of_atoms": 0.733, "formation_energy_eV_per_atom": -1.185, "structure_is_from": "Alexandria"}, {"formula": "Ru3PtAl4", "space_group": "R-3m", "share_of_atoms": 0.267, "formation_energy_eV_per_atom": -0.906, "structure_is_by_analogy": true}], "energy_above_that_mixture_meV_per_atom": 28}, "notes_on_the_results": {"notes": ["No lower state came from starting with parallel or opposed spins."]}, "run_times": {"relaxation_and_ground_state": ["The learned potential PET-MAD, first guess at the structure, which DFT may not use (10 atoms): 11 s on 4 vCPUs (AMD EPYC).", "r²SCAN single point, 8 runs (10 atoms): from 12 s (192 k-points, light settings) to 33 s (192 k-points, spin-polarised, light settings) on 4 vCPUs (AMD EPYC), summing to 2.9 min.", "r²SCAN single point, 4 runs (20 atoms, spin-polarised, light settings): from 12 s (98 k-points) to 20 s (96 k-points) on 16 vCPUs (AMD EPYC), summing to 67 s.", "r²SCAN relaxation (10 atoms, 196 k-points, 5 steps): 28 s on 4 vCPUs (AMD EPYC).", "r²SCAN single point with band energies (10 atoms, 256 k-points, bands at 126 k-points): 11 s on 16 vCPUs (AMD EPYC).", "r²SCAN single point with density of states (10 atoms, 147 k-points, 1,176-point k-mesh for the density of states): 10 s on 16 vCPUs (AMD EPYC).", "r²SCAN+SOC single point with density of states (10 atoms, 147 k-points, 1,176-point k-mesh for the density of states): 23 s on 16 vCPUs (AMD EPYC).", "Together these used 44 vCPU-minutes."]}}